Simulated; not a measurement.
{"formula": "Ag3NSeO3", "space_group": "R3c", "property": "point defect", "of": {"defect": "F on O's site"}, "method": {"name": "HSE06 supercell at one k-point, with the atoms held where r²SCAN left them after a search in PBEsol, and corrected for its size", "program": "VASP 6.6.1, with our DFT code for the band gap and the permittivities, and pydefect 0.10.1 for the correction", "known_error": "Twenty donors' levels were 0.13 eV from measured ones on average, but the eight deeper than 0.1 eV were 0.3 off and the worst 1.2."}, "notes": ["Charges from +1 to −1 were calculated, in a supercell of 64 atoms whose images lie 10.5 Å apart. There, at one mean-value k-point, away from Γ, VASP relaxed nine defect structures with PBEsol, and then, with r²SCAN, the best at each charge that the defect held. A relaxation stops, often at its first step in the second functional, once it is predicted to gain under 4 meV more in the first or 8 meV in the second, and that gain is counted. One that runs out of steps may have up to 50 meV left. The size correction (after Kumagai and Oba) uses a static permittivity of 8.1 to 10.6 by axis.", "Only the nearest neighbours are listed, so longer bonds may be left out.", "The remaining notes are on the crystal's structure and ground state.", "r²SCAN puts Cu's and Ag's filled d levels too high, so such a compound's gap is typically 0.8 to 1.5 eV too narrow, and can close."], "caution": "Some of these results are doubtful; see the notes after them.", "values": {"host_band_gap_eV": 1.85, "stable_charges": [0, -1], "further_charges_may_be_stable": true, "transition_levels": [{"charges": "0/-1", "above_valence_band_eV": null, "below_conduction_band_eV": null}]}, "structure": {"cell": {"a": 8.462, "c": 11.555}, "sites": [["Ag", "18b", 0.0609, 0.2614, 0], ["N", "6a", 0, 0, 0.068], ["Se", "6a", 0, 0, 0.2174], ["O", "18b", 0.0733, 0.2086, 0.2726]], "relaxed_in": "r²SCAN", "starting_structure": "a measured one from the Crystallography Open Database"}, "ground_state": {"method": "r²SCAN", "program": "our DFT code", "energy_above_hull_meV_per_atom": 327, "magnetic_order": "none"}, "notes_on_the_results": {"notes": ["VASP then ran HSE06 on two of the defect's structures and on the perfect cell, with the atoms held. Those are the states that were stable in r²SCAN or might become so, and the hybrid hasn't tested any other charge. The valence-band top is the perfect cell's highest level, moved by r²SCAN's step from its k-point to the true top, and the gap of 1.9 eV is HSE06's by our DFT code.", "A carrier is widely spread in the hybrid. In so small a cell its exchange with itself and the size correction then make its level too deep, so that isn't settled. In our tests such acceptors came out 0.15 to 0.35 eV deeper than measured.", "As the Fermi level rises through the gap, the defect's charge goes from 0 to −1. (0/−1) isn't settled, and came out 0.58 eV above the valence-band top and 1.27 eV below the conduction-band bottom. No positive state was found to be stable in the gap.", "Counting from the valence-band top, the study from r²SCAN's energies, in the same gap, has (0/−1) not settled.", "At a charge of 0, with one unpaired electron and 49% of the atoms' spin on two N, two Ag and one O, it has 3 Ag at 2.11 to 2.54 Å, where O had 1 Se at 1.68 Å and 1 Ag at 2.18 Å (of which 1 Se is now 2.66 Å away), and lies 1.1 Å off the site. At a charge of −1, it has 3 Ag at 2.11 to 2.53 Å, where O had 1 Se at 1.68 Å and 1 Ag at 2.18 Å (of which 1 Se is now 2.69 Å away), and lies 1.1 Å off the site.", "At a charge of 0, HSE06 leaves a force of 1.1 eV/Å, net of any in the perfect cell, on an atom, so that state might gain up to some tenths of an eV by relaxing. At a charge of 0 a carrier has a wide orbital, which in so small a cell gains up to 0.14 eV too much by exchange with itself, so it may be bound that much less.", "The study in r²SCAN has this doubt. By a count of its electrons it could be a donor, but no run at a positive charge gave a state that is counted. r²SCAN's valence band lies above HSE06's, and may cover a donor level. So any level near that band may be wrong, and a positive charge may be stable."]}, "run_times": {"this_property": ["Our DFT code, r²SCAN single point (16 atoms, 50 k-points): 12 s on 4 vCPUs (AMD EPYC).", "Our DFT code, HSE06 single point (16 atoms, 80 k-points): 56 s on 16 vCPUs (AMD EPYC).", "Our DFT code, r²SCAN single point with band energies (16 atoms, 108 k-points, bands at 4 k-points): 10 s on 4 vCPUs (AMD EPYC).", "Our DFT code, r²SCAN DFPT Γ-point phonons, permittivity and Born charges with their ground state (16 atoms, 108 k-points, further k-points of its own for the field's response): 1.9 min on 16 vCPUs (AMD EPYC).", "pydefect, finite-size charge corrections, 9 runs: 2 to 3 s each on 4 vCPUs, summing to 23 s.", "Its runs, timed or not, include those on the perfect crystal, and the semilocal search for the defect's structures."]}}